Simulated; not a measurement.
{"title": "A matched pair for the selective deposition of Ru: Ru(PhEt)(Et-chd), with AcOH as the inhibitor, on Cu(111) and on SiOCH", "precursor": "Ru(PhEt)(Et-chd) [(1-ethyl-1,4-cyclohexadiene)(ethylbenzene)ruthenium]", "inhibitor": "AcOH [acetic acid]", "co-reactant": "H₂ [hydrogen]", "series": ["Selective deposition: each precursor, after AcOH [acetic acid], on two surfaces. The first is bare Cu(111), and the second is methylated amorphous SiO₂ (a model of SiOCH), with 2.8 Si–CH₃ and 1.4 OH per nm²", "Selective deposition: Ru(PhEt)(Et-chd) [(1-ethyl-1,4-cyclohexadiene)(ethylbenzene)ruthenium], after each inhibitor, on two surfaces. The first is bare Cu(111), and the second is methylated amorphous SiO₂ (a model of SiOCH), with 2.8 Si–CH₃ and 1.4 OH per nm²"], "method": "Plane-wave PAW DFT, on periodic slabs. Learned potentials quenched any glass and proposed the poses and paths, and r²SCAN+rVV10 refined the lowest, so it gives the structures, bond lengths and charges. The other functionals' energies are single points on those structures, with hybrids only where the slab has a gap. A lower pose or path may exist, and only a few sorts of first reaction were searched. On a layer those were up to three sorts at what is left of the surface, and one attack on the inhibitor.", "known_errors": "Such calculations failed our test of whether they predict a measured selectivity. A kinetic rule, which we fixed beforehand, turned their energies into a call of growth on one surface, on the other, or with no selectivity. It was right for 22 of 50 published cases (44%), where always saying “no selectivity” is right for 25. Of the 25 selective cases it got 6 and had 3 backwards, and it called 9 of the other 25 selective. Where all the functionals agreed it was right for 19 of 38. On 24 further cases it got 11, as does that same guess. This tests the slabs, the energies and that rule together, and says nothing of any one energy's accuracy. The simpler comparisons of rates that are given here weren't tested themselves, and neither they nor the methods' agreement should be read as a forecast of whether or where a film grows. Each surface is one small, ideal patch, which is taken to stay as it is. A rate is that of the most reactive site that was found, however scarce, so a face with few such sites can seem as reactive as one with many. Steps, grain boundaries, dirt, later reactions, the precursor's decomposition in the gas and the growth of nuclei are left out, so a ratio of first steps' rates isn't a film's selectivity. This method's transition states missed our check against measurements: r²SCAN+rVV10 put 18 of 19, mostly of small molecules on silicon and metals, lower against the gas than experiments do, and was off by 0.38 eV on average (76% of their mean size, or 3.7 decades in a rate at 250 °C), and rev-vdW-DF2 by 0.30 eV (59%). A second check judged r²SCAN+rVV10's mean errors by pass marks that we fixed beforehand. Its measurements are mostly of small molecules, and its desorptions mostly of weakly bound ones, near 200 K. The 55 free-energy barriers to desorption from metals were 22% off, mostly too high, which passes, but is no better than guessing one value for all (rev-vdW-DF2 was 30% off, mostly too low, and misses). Without Au and Ag r²SCAN+rVV10's error is 32%, which would miss. The 31 on bare oxides and graphite were 18% off, which passes (rev-vdW-DF2 was 29% off, and misses). The 20 prefactors of desorption were 1.5 decades off, mostly too high, which only just passes, but is no better than guessing one value for all. The 16 free-energy barriers to a first reaction on metals were 26% off, mostly too low, which misses (rev-vdW-DF2 was 26% off, mostly too low, and misses). The 14 free-energy barriers to a layer's decomposition on metals were 51% off, mostly too high, which misses, and is no better than guessing one value for all (rev-vdW-DF2 was 50% off, and misses). The worst was four times too high, in a perfect layer that left its fragments no free site, and 3 more layers gave no value. The 10 chances that a precursor reacts at a collision were 4.2 decades off, too high in 8, which misses, and is no better than guessing one value for all (rev-vdW-DF2 was 4.0 decades off, too high in 8, and misses). About half of those references are our estimates from the dose that saturates a face, whereas the calculation is for its best site. The 12 chances that H₂ or CH₄ reacts at a collision with a metal were 1.6 decades off, too high in 12, which passes (rev-vdW-DF2 was 1.0 decades off, too high in 10, and passes). The 43 full layers' densities were 27% off, which misses. On metals the outcome was right for 42 of 43 molecules that react on heating, and 18 of 27 that leave whole, which misses. Another 5 of its slowest cases hadn't ended. No rate was checked for a precursor of Mo, Ru or Hf, on a native oxide, or for any precursor on a layer. The SiOCH slab may not be in its lowest form. ", "definitions": "Energies are electronic ones, in eV, with no zero-point term. A binding energy, a top and a reaction energy count from the surface and the molecule apart, and are negative where they lie lower. A reaction's top is its highest saddle, or what stands in for one, and its products may lie higher still. Its barrier is that top above the whole molecule's bound state, as it's given. No barrier was searched between that state and the gas or a path's start, so the desorption barrier is taken as the binding's size. A reaction's values are those of the site where its path was followed, and its product may lie lower at another. A table of the fastest reaction's rates takes each method's own fastest at each temperature. But on a layer each reaction's way in from the gas was followed too, and gives the top where it's the harder step. A layer's loss counts from the intact layer, with any co-reactant apart. It's that of one of the better-held molecules, so a weaker one may go sooner, and the last ones later. A method that has no value for it is given r²SCAN+rVV10's in the fates. Those and the uptakes are a freshly dosed layer's, before any co-reactant. A star marks what is bound to the surface, and ·H a molecule or ligand that has taken up a hydrogen.", "rates": {"about": "Rates are by transition-state theory, from each named method's energies on r²SCAN+rVV10's structures, with a value for each temperature. The spread is the range of the methods' logarithms. rev-vdW-DF2 and optB88-vdW are close kin, so their agreement shows little. Gases are ideal, with their translation, rigid rotation, symmetry number and spin. Calculated vibrations are r²SCAN+rVV10's harmonic ones, of the whole molecule and of the surface's light atoms that it engages. A small imaginary one counts as real, and any under 50 cm⁻¹ is raised to that. Estimated vibrations come from a rule of ours, which turns a gas's rigid motions into soft vibrations and is fitted to calculated ones, so their prefactors are only typical ones. On 919 calculated states, most of them outside that fit, it misses the free energy's thermal part by 12% on average (about 13-fold in a rate at 280 °C), and by far more with bulky ligands, so it's shifted to match a like calculated state where there is one. For a bulky precursor that is bonded or reacting on an insulator's layer, that shift instead comes from fits of ours to how tightly its structure is held, made on about 4,000 calculated states. With each face left out in turn, they miss those states' thermal part by 5% on average (about threefold in a rate at 250 °C). They're less sure in the most crowded states, and at a top that is no saddle. On a conductor's layer the same fits are used, and are less sure, since they were made on insulators. They're corrected there by half of their mean miss on the clean face, for that precursor or else for others. Every site is taken to cover 0.2 nm², to match the calculated one, to ignore its neighbours and to trap each molecule that strikes it while it's empty. Desorption follows from that by detailed balance. “At once” marks a constant over kT/h, about 10¹³ s⁻¹, where this theory fails and no spread is given. A reaction's rate is how fast an unreacted site is converted for good, if that were its only reaction. A product can fall back until its by-product leaves, or until a further step uses it up, which is assumed to take a second. Only the time that a site spends unreacted is counted, so a rate can exceed that step's. A layer's group that leaves as a molecule counts as lost only once it's in the gas. An H atom that splits off an arriving molecule on a metal is assumed not to return. The rate includes the wait for a molecule, so it can't exceed the collisions, and methods that all reach that limit may still differ on the barrier. Tunnelling, other conformers and a weakly bound molecule's free gliding are left out, so the spread isn't the whole error. These are single steps on an ideal face, and not rates of growth.", "celsius": [150, 250, 350], "pressures_Pa": {"precursor": 10, "inhibitor": 100, "co-reactant": 100}}, "surfaces": {"Cu(111)": {"is": "bare Cu(111)", "work_function_eV": {"r²SCAN+rVV10": 4.94}}, "SiOCH": {"is": "methylated amorphous SiO₂ (a model of SiOCH), with 2.8 Si–CH₃ and 1.4 OH per nm²", "note": "This is one patch of 1.5 nm² of one glass, whose sites differ from each other and from other patches'. It has strained small rings, and hollows about 5 Å deep. Its methyls are all on top, where a real low-k film also has them inside, and often pores.", "slab's_band_edges_from_the_vacuum_eV": {"r²SCAN+rVV10": {"highest_filled": -7.73, "lowest_empty": -1.43}, "HSE06-D3(BJ)": {"highest_filled": -8.57, "lowest_empty": -1.24}}}}, "precursor_on_the_clean_surfaces": {"Cu(111)": {"cell": "1.48 nm², 108 atoms before the gas, 3×3 k-points and 510 eV", "whole_molecule": {"held_by": "no bond or hydrogen bond, going by distances", "shortest_distances_Å": {"its H to the face's Cu": 1.99}, "bader_charge_of_the_bound_molecule_e": 0.04, "binding_energy_eV": {"r²SCAN+rVV10": -1.29, "rev-vdW-DF2": -0.93, "optB88-vdW": -1.11, "spread": "0.36 eV (28%)"}, "vibrations": "calculated", "desorption": {"log10_prefactor_per_second_at_250_C": 17.7, "log10_rate_constant_per_second": {"r²SCAN+rVV10": [2.9, 5.8, 7.7], "rev-vdW-DF2": [7.2, 9.3, 10.6], "optB88-vdW": [5.1, 7.5, 9.1], "spread": [4.3, 3.5, 2.9]}}}, "fastest_reaction_by_r²SCAN+rVV10_at_250_C": {"equation": "Ru(PhEt)(Et-chd) → Ru(PhEt)* + Et-chd*", "doubts": ["Some of these results are doubtful; see the notes after them."], "sort": "scission of its Ru–Et-chd bond", "lengths_at_its_top_Å": {"Ru–C, parting": 2.18}, "bader_charge_of_the_gas's_atoms_at_its_end_e": 0.18, "reaction_energy_eV": {"r²SCAN+rVV10": -1.99, "rev-vdW-DF2": -1.41, "optB88-vdW": -1.74, "spread": "0.58 eV (29%)"}, "vibrations": "calculated", "log10_prefactor_per_second_at_250_C": 14.5, "notes_on_the_results": {"doubts": ["One of its bonds parts where no saddle was located, so its saddle is that of another stage.", "Its saddle is very loose, or another motion's."]}}, "other_reactions": [{"equation": "Ru(PhEt)(Et-chd) → Ru(Et-chd)* + PhEt*", "doubts": ["Some of these results are doubtful; see the notes after them."], "r²SCAN+rVV10": {"reaction_energy_eV": -1.65}, "notes_on_the_results": {"doubts": ["Its saddle is very loose, or another motion's."]}}, {"equation": "Ru(PhEt)(Et-chd) → C₁₆H₂₁Ru* + H*, by C–H scission", "doubts": ["Some of these results are doubtful; see the notes after them."], "r²SCAN+rVV10": {"reaction_energy_eV": -0.73}, "notes_on_the_results": {"doubts": ["Another proposed path, which might be lower, came to nothing in DFT."]}}, {"equation": "Ru(PhEt)(Et-chd) → RuC₈H₁₂* + C₈H₁₀*", "doubts": ["Its top is the highest structure on the lowest way through all that DFT's search calculated, and may be no true saddle.", "Some of these results are doubtful; see the notes after them."], "r²SCAN+rVV10": {"reaction_energy_eV": -1.7}, "notes_on_the_results": {"doubts": ["Its reaction energy is that of a lower form of the product, to which no way was calculated."]}}]}}, "inhibitor_on_the_clean_surfaces": {"Cu(111)": {"cell": "0.88 nm², 64 atoms before the gas, 4×4 k-points and 540 eV", "whole_molecule": {"held_by": "1 bond between its O and the face's Cu", "shortest_distances_Å": {"its O to the face's Cu": 2.08}, "bader_charge_of_the_bound_molecule_e": -0.03, "binding_energy_eV": {"r²SCAN+rVV10": -0.67, "rev-vdW-DF2": -0.47, "optB88-vdW": -0.52, "spread": "0.20 eV (30%)"}, "vibrations": "calculated", "desorption": {"log10_rate_constant_per_second": {"r²SCAN+rVV10": [9.0, 10.4, 11.3], "rev-vdW-DF2": [11.4, 12.3, 12.9], "optB88-vdW": [10.8, 11.8, 12.5], "spread": [2.4, 1.6]}}}, "fastest_reaction_by_r²SCAN+rVV10_at_250_C": {"equation": "AcOH → OAc* + H*, by O–H scission", "doubts": ["Some of these results are doubtful; see the notes after them."], "sort": "scission of its O–H bond", "lengths_at_its_top_Å": {"O–H, parting": 1.51}, "bader_charge_of_the_gas's_atoms_at_its_end_e": -0.95, "vibrations": "calculated", "log10_prefactor_per_second_at_250_C": 13.1, "notes_on_the_results": {"doubts": ["By r²SCAN+rVV10 at 250 °C its H could return within a second, so its rate holds only if that H is carried off."]}}, "other_reactions": [{"equation": "AcOH → C₂H₃O₂* + H*, by C–H scission"}]}, "SiOCH": {"cell": "1.45 nm², 109 atoms before the gas, 1×1 k-points and 540 eV", "doubts": ["Some of these results are doubtful; see the notes after them."], "whole_molecule": {"held_by": "1 hydrogen bond between its O and the face's H and 1 hydrogen bond between its H and the face's O", "shortest_distances_Å": {"its O to the face's H": 1.76, "its H to the face's O": 1.98}, "bader_charge_of_the_bound_molecule_e": 0.01, "binding_energy_eV": {"r²SCAN+rVV10": -0.85, "rev-vdW-DF2": -0.79, "optB88-vdW": -0.95, "HSE06-D3(BJ)": -0.86, "ωB97M-V": -0.85, "spread": "0.16 eV (19%)"}, "vibrations": "calculated", "desorption": {"log10_prefactor_per_second_at_250_C": 17.1, "log10_rate_constant_per_second": {"r²SCAN+rVV10": [8.2, 9.9, 11.1], "rev-vdW-DF2": [8.9, 10.5, 11.5], "optB88-vdW": [7.0, 8.9, 10.2], "HSE06-D3(BJ)": [8.1, 9.9, 11.0], "ωB97M-V": [8.2, 9.9, 11.1], "spread": [1.6, 1.3]}}}, "fastest_reaction_by_r²SCAN+rVV10_at_250_C": {"equation": "OH* + AcOH → OAc* + H₂O", "sort": "condensation of its O–H with the face's O–H group", "lengths_at_its_top_Å": {"O–H, parting": 1.18, "Si–O, parting": 1.8, "H–O, forming": 1.21, "Si–O, forming": 1.83}, "reaction_energy_with_the_by_product_in_the_gas_eV": {"r²SCAN+rVV10": 0.08, "rev-vdW-DF2": 0.09, "optB88-vdW": 0.02, "HSE06-D3(BJ)": 0.06, "ωB97M-V": 0.04, "spread": "0.07 eV"}, "desorption_barrier_of_the_by_product_eV": {"r²SCAN+rVV10": 0.4, "rev-vdW-DF2": 0.36, "optB88-vdW": 0.4, "HSE06-D3(BJ)": 0.39, "ωB97M-V": 0.37, "spread": "0.04 eV (10%)"}, "vibrations": "calculated", "log10_prefactor_per_second_at_250_C": 11.6}, "other_reactions": [{"equation": "AcOH → OAc* + H*, by O–H scission, opening one of the face's Si–O bonds", "notes_on_the_results": {"doubts": ["At 250 °C its product mostly falls back."]}}], "notes_on_the_results": {"doubts": ["The search for poses also met a reacted state (AcOH → C₂H₄O₂(CH₃)*, with what it took from the face in brackets) at about -1.0 eV in r²SCAN+rVV10, below the bound molecule and every product on the surface that is given. No path to it is given, so the molecule may be held more firmly than these values and rates suggest."]}}}, "inhibitor_layers": {"Cu(111)": {"form": "a layer of C₂H₃O₂ from AcOH, held by O–Cu bonds (AcOH → C₂H₃O₂* + ½ H₂)", "molecules_in_the_cell": 10, "molecules_per_nm2": 6.7, "height_Å": 4.5, "bonds_to_the_face": {"O–Cu": {"mean_Å": 2.01}}, "share_of_the_face_hidden_from_above": 0.97, "widest_opening_from_above_Å": 0.6, "widest_opening_with_one_missing_Å": 2.1, "energy_of_adding_the_first_eV": {"r²SCAN+rVV10": -0.81, "rev-vdW-DF2": -0.52, "optB88-vdW": -0.62, "spread": "0.29 eV (36%)"}, "loss_by_heat": {"equation": "C₂H₃O₂* → C₂H₃O* + O*", "doubts": ["An acid's layer on a metal may also decompose by C–H scission, which wasn't searched, and so may go far sooner than this.", "Some of these results are doubtful; see the notes after them."], "reaction_energy_eV": {"r²SCAN+rVV10": 2.23, "rev-vdW-DF2": 2.28, "optB88-vdW": 2.32, "spread": "0.09 eV (4%)"}, "vibrations": "calculated and estimated", "log10_rate_of_crossing_its_top_per_molecule_per_second": {"r²SCAN+rVV10": [-14.0, -8.8, -5.3], "rev-vdW-DF2": [-14.0, -8.8, -5.3], "optB88-vdW": [-14.5, -9.2, -5.6], "spread": [0.5, 0.4, 0.3]}, "notes_on_the_results": {"doubts": ["By r²SCAN+rVV10 at 250 °C its product mostly falls back, so its rate of crossing is an upper limit on its decomposing by this path.", "In C₂H₃O₂* → C₂H₃O* + O* nothing was followed to the gas. Its products lie where the path ended, which may be far above their lowest places. So the molecule may decompose nearly as fast as it crosses that top.", "At the top of C₂H₃O₂* → CH₃* + CO₂ one of the face's Cu atoms is pulled 3.0 Å out of it. The top's energy includes that, so it isn't the reaction's on a flat face."]}}, "loss_by_H₂": {"equation": "C₂H₃O₂* + H₂ → AcOH + H*", "doubts": ["Some of these results are doubtful; see the notes after them."], "reaction_energy_with_the_by_product_in_the_gas_eV": {"r²SCAN+rVV10": 0.86, "rev-vdW-DF2": 0.68, "optB88-vdW": 0.94, "spread": "0.26 eV (30%)"}, "the_same_with_the_product_settled_to_a_lower_form_which_the_rates_do_not_use_eV": {"r²SCAN+rVV10": 0.64, "rev-vdW-DF2": 0.46, "optB88-vdW": 0.72, "spread": "0.26 eV (41%)"}, "vibrations": "calculated", "log10_rate_per_molecule_per_second": {"r²SCAN+rVV10": [-5.0, -3.4, -2.3], "rev-vdW-DF2": [-5.5, -3.8], "optB88-vdW": [-6.1, -4.2, -3.0]}, "notes_on_the_results": {"doubts": ["A stretch of its way has no located saddle, and a higher one may lie there."]}}}, "SiOCH": {"form": "a layer of C₂H₃O₂ from AcOH, held by O–Si bonds, in place of some of the face's OH (AcOH + OH* → C₂H₃O₂* + H₂O)", "doubts": ["Some of these results are doubtful; see the notes after them."], "molecules_in_the_cell": 1, "molecules_per_nm2": 0.7, "bonds_to_the_face": {"O–Si": {"for_each_molecule": 1.0, "mean_Å": 1.66}}, "share_of_the_face_hidden_from_above": 0.12, "widest_opening_from_above_Å": 12.2, "face's_protons_left_in_the_cell": {"O–H": 1}, "energy_of_adding_the_first_eV": {"r²SCAN+rVV10": 0.01, "rev-vdW-DF2": 0.06, "optB88-vdW": -0.03, "HSE06-D3(BJ)": 0.01, "ωB97M-V": -0.04, "spread": "0.10 eV"}, "loss_by_H₂": {"equation": "C₂H₃O₂* + H₂ → AcOH + H*", "reaction_energy_with_the_by_product_in_the_gas_eV": {"r²SCAN+rVV10": 1.08, "rev-vdW-DF2": 0.92, "optB88-vdW": 1.07, "HSE06-D3(BJ)": 0.93, "ωB97M-V": 1.06, "spread": "0.16 eV (15%)"}, "vibrations": "calculated", "log10_rate_per_molecule_per_second": {"r²SCAN+rVV10": [-14.5, -11.2, -8.9], "rev-vdW-DF2": [-13.9, -10.6, -8.4], "optB88-vdW": [-14.7, -11.3, -8.9], "HSE06-D3(BJ)": [-14.0, -10.7, -8.5], "ωB97M-V": [-16.7, -12.9, -10.3], "spread": [2.8, 2.3]}}, "notes_on_the_results": {"doubts": ["Molecules in another form might fill that."]}}}, "precursor_on_a_full_layer": {"Cu(111)": {"cell": "1.48 nm², with 178 atoms in the slab and its layer, 2×2 k-points and a cutoff of 540 eV", "not_searched": ["The clean face's reaction Ru(PhEt)(Et-chd) → RuC₈H₁₂* + C₈H₁₀* wasn't searched here.", "The clean face's reaction Ru(PhEt)(Et-chd) → C₁₆H₂₁Ru* + H*, by C–H scission wasn't searched here.", "The products of scission of its Ru–PhEt bond didn't keep their bonds as DFT relaxed them."], "whole_molecule": {"held_by": "no bond or hydrogen bond, going by distances", "shortest_distances_Å": {"its H to an inhibitor's H": 2.3}, "height_of_its_Ru_above_the_undisturbed_layer's_highest_heavy_atom_Å": 4.2, "bader_charge_of_the_bound_molecule_e": 0.0, "binding_energy_eV": {"r²SCAN+rVV10": -0.61, "rev-vdW-DF2": -0.5, "optB88-vdW": -0.78, "spread": "0.28 eV (46%)"}, "vibrations": "estimated", "desorption": {"log10_rate_constant_per_second": {"r²SCAN+rVV10": ["at once", "at once", "at once"], "rev-vdW-DF2": ["at once", "at once", "at once"], "optB88-vdW": [11.1, 12.7, "at once"]}}}}, "SiOCH": {"cell": "1.45 nm², with 114 atoms in the slab and its layer, 1×1 k-points and a cutoff of 540 eV", "doubts": ["Some of these results are doubtful; see the notes after them."], "not_searched": ["The clean face's reaction O–H* + Ru(PhEt)(Et-chd) → O–Ru(Et-chd)(PhEt·H)* wasn't searched here.", "The products of loss of its Et-chd to the gas didn't keep their bonds as DFT relaxed them."], "whole_molecule": {"held_by": "no bond or hydrogen bond, going by distances", "shortest_distances_Å": {"its H to the face's Si": 2.93}, "height_of_its_Ru_above_the_undisturbed_layer's_highest_heavy_atom_Å": 1.3, "bader_charge_of_the_bound_molecule_e": 0.01, "binding_energy_eV": {"r²SCAN+rVV10": -0.79, "rev-vdW-DF2": -0.73, "optB88-vdW": -1.08, "HSE06-D3(BJ)": -0.91, "ωB97M-V": -0.9, "spread": "0.35 eV (44%)"}, "vibrations": "estimated", "desorption": {"log10_prefactor_per_second_at_250_C": 19.1, "log10_rate_constant_per_second": {"r²SCAN+rVV10": [11.0, 12.6, "at once"], "rev-vdW-DF2": [11.7, "at once", "at once"], "optB88-vdW": [7.5, 9.8, 11.2], "HSE06-D3(BJ)": [9.5, 11.4, 12.6], "ωB97M-V": [9.7, 11.5, 12.7], "spread": [4.2, null, null]}}}, "fastest_reaction_by_r²SCAN+rVV10_at_250_C": {"equation": "O–H* + Ru(PhEt)(Et-chd) → O–Ru(PhEt)(Et-chd·H)*", "doubts": ["Some of these results are doubtful; see the notes after them."], "sort": "addition of the face's O–H to its Et-chd ligand and its Ru", "lengths_at_its_top_Å": {"O–H, parting": 1.72, "H–C, forming": 1.15, "Ru–O, forming": 2.8}, "reaction_energy_eV": {"r²SCAN+rVV10": 0.13, "rev-vdW-DF2": 0.28, "optB88-vdW": -0.21, "HSE06-D3(BJ)": 0.24, "ωB97M-V": 0.05, "spread": "0.49 eV (377%)"}, "vibrations": "estimated", "log10_prefactor_per_second_at_250_C": 12.6, "notes_on_the_results": {"doubts": ["By r²SCAN+rVV10 at 250 °C its product mostly falls back, so its rate rests on the assumed further step, and would be higher if that is quicker."]}}, "other_reactions": [{"equation": "[C₂H₃O₂]* + Ru(PhEt)(Et-chd) → [C₂H₃O₂]Ru(PhEt)* + Et-chd, where the inhibitor's group is in square brackets", "r²SCAN+rVV10": {"reaction_energy_with_the_by_product_in_the_gas_eV": 2.64}, "notes_on_the_results": {"doubts": ["It rises to its products, with no saddle.", "In the learned potential its products didn't keep the equation's bonds while they lay together on the surface, so only their energy apart is given."]}}], "notes_on_the_results": {"doubts": ["The bound precursor comes within 2.6 Å of its periodic image, so its energy includes that contact."]}}}, "precursor_on_a_layer_with_one_molecule_missing": {"Cu(111)": {"cell": "1.48 nm², with 171 atoms in the slab and its layer, 2×2 k-points and a cutoff of 540 eV", "not_searched": ["The clean face's reaction Ru(PhEt)(Et-chd) → RuC₈H₁₂* + C₈H₁₀* wasn't searched here.", "The clean face's reaction Ru(PhEt)(Et-chd) → C₁₆H₂₁Ru* + H*, by C–H scission wasn't searched here.", "The products of scission of its Ru–PhEt bond didn't keep their bonds as DFT relaxed them."], "whole_molecule": {"held_by": "no bond or hydrogen bond, going by distances", "shortest_distances_Å": {"its H to an inhibitor's C": 2.58}, "height_of_its_Ru_above_the_undisturbed_layer's_highest_heavy_atom_Å": 2.8, "bader_charge_of_the_bound_molecule_e": 0.02, "binding_energy_eV": {"r²SCAN+rVV10": -0.75, "rev-vdW-DF2": -0.58, "optB88-vdW": -0.87, "spread": "0.29 eV (39%)"}, "vibrations": "estimated", "desorption": {"log10_prefactor_per_second_at_250_C": 19.1, "log10_rate_constant_per_second": {"r²SCAN+rVV10": [11.5, 13.0, "at once"], "rev-vdW-DF2": ["at once", "at once", "at once"], "optB88-vdW": [10.0, 11.8, 12.9]}}}}, "SiOCH": "The cell holds one molecule, so this is the clean surface."}, "comparison": {"about": "These are calculated steps on ideal slabs, and no forecast of whether or where a film grows, even where the methods agree. A rule that we built on such steps called 22 of 50 published cases of selective deposition rightly (44%), where always saying “no selectivity” gets 25. What follows comes from the same states as the rates above. The precursor's uptake is how often an empty site gains it for at least a second. Where the bound molecule stays that long, every collision is assumed to count, less any that a calculated saddle before that state turns back. Otherwise it's the collisions times the chance of its likeliest reaction that leaves its central atom there. It has a range where a product can fall back or carry that atom off, or where the whole molecule, if it ignored its neighbours, would fill most sites but leaves within a second, as the further step that uses that state up takes a second or no time. Where r²SCAN+rVV10 has a by-product leave within that second, its calculated exit is the further step, and gives no range. By our own criterion the inhibitor stays where a lone molecule takes the layer's form within 100 s at 100 Pa, and then can't return to the gas within a second. A form that loses an H to a metal, or an acidic one to a bare metallic nitride's N or a metal's adsorbed O (whose hop to the metal is assumed), stays instead unless it's over 0.2 eV uphill in free energy, with that H adsorbed or gone as H₂ at 0.1 Pa, and always where we lack the H's energy. The layer is then taken to be complete, unless heat removes one of its molecules, or takes one over the top of a scission on a metal (other than a β hydrogen's), within a second, which may only thin it, and the precursor then has no rate. Nor has it where a form that wouldn't last crosses such a top, or loses one of two fragments other than H, sooner than it returns to the gas. Otherwise, where no form stays the surface is taken to be clean, though a few molecules may still break there, and where only another form does, whose layer wasn't calculated, the precursor has no rate. A layer is full by our own cut-off on what a further molecule gains, and a missing molecule's site is as it was before the inhibitor came. Further bonds, cross-links and reactions of a molecule's leftover ligands are left out, and only a few sorts of loss were searched. A form that has given off a by-product is assumed not to return, though on a hydroxylated oxide it might, by taking a neighbouring OH's proton.", "the_inhibitor's_fate": {"Cu(111)": {"note": "These leave out a possible way of decomposing, which wasn't searched.", "r²SCAN+rVV10": ["stays", "stays", "stays"], "rev-vdW-DF2": ["stays", "stays", "stays but may not fill its layer"], "optB88-vdW": ["stays", "stays", "stays"]}, "SiOCH": {"note": "These leave out its decomposition, which has no calculated rate.", "r²SCAN+rVV10": ["stays", "stays", "stays"], "rev-vdW-DF2": ["stays", "stays", "stays"], "optB88-vdW": ["stays", "stays", "stays"], "HSE06-D3(BJ)": ["stays", "stays", "stays"], "ωB97M-V": ["stays", "stays", "stays"]}}, "log10_of_the_precursor's_uptake_on_Cu(111)_over_that_on_SiOCH": {"without the inhibitor": {"r²SCAN+rVV10": ["11.5 to 13.6", "10.0 to 14.1", "8.8 to 14.5"], "rev-vdW-DF2": ["8.1 to 10.7", "6.4 to 11.0", "5.4 to 11.5"], "optB88-vdW": ["7.3 to 9.3", "6.5 to 10.7", "5.1 to 10.8"], "spread": [4.3, 3.6, 3.7]}}, "at_250_C": {"the inhibitor": "By r²SCAN+rVV10, on Cu(111) the inhibitor stays, and on SiOCH it stays. On Cu(111) the layer's form lasts only if the H that it loses is carried off. On Cu(111) the layer may decompose far sooner than calculated, by a scission that wasn't searched. On SiOCH the layer that we call full hides only 12% of the face, not counting any groups of the face's own. On SiOCH no rate is given for the layer's loss by heat.", "without the inhibitor": "By r²SCAN+rVV10, on Cu(111) the precursor is taken up by reacting (Ru(PhEt)(Et-chd) → Ru(PhEt)* + Et-chd*), at about 10^3 s⁻¹. On Cu(111) part of that reaction's way has no calculated top, so the rate may be too high. On SiOCH the precursor is taken up by reacting (O–H* + Ru(PhEt)(Et-chd) → O–Ru(PhEt)(Et-chd·H)* (one of its paths)), at under 10^-10 s⁻¹, or at about 10^-7 s⁻¹ if the product of another path (O–H* + Ru(PhEt)(Et-chd) → O–Ru(Et-chd)(PhEt·H)*), which can fall back, is used up at once. On SiOCH that reaction may have an easier way than the one that is given, so the rate may be too low. On SiOCH the uptake leaves out one more reaction, which has no sound top, and is probably slower. Its calculated uptake is at least tenfold faster on Cu(111) by all 3 methods."}}, "run_times": {"about": "Measured hours of all the calculations that this pair draws on, most of which other records share. A card is a GPU.", "programs": ["dft", "dft", "PET-MAD-S 1.6.0", "dft-python", "simple-dftd3 1.7"], "r²SCAN+rVV10": {"core_hours": 3793.02, "card_hours": 0.97}, "rev-vdW-DF2": {"core_hours": 321.01}, "optB88-vdW": {"core_hours": 440.41}, "HSE06-D3(BJ)": {"core_hours": 0.32, "card_hours": 0.19}, "ωB97M-V": {"core_hours": 1.04, "card_hours": 0.43}, "searches, and other runs": {"core_hours": 1079.05, "card_hours": 0.36}}}